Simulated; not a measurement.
{"formula": "PdCrO4", "space_group": "I4_1md", "property": "plasma frequency and Fermi velocity", "method": {"name": "r²SCAN", "program": "The DFT code and BoltzTraP2 26.3.1", "known_error": "In our tests on 28 metals, its plasma frequencies missed the measured ones by 13% in the median and were mostly too high, most of all in the magnets Fe and FeSn, at 1.7 and 2.6 times the measured."}, "notes": ["BoltzTraP2 interpolated the bands from 163 irreducible k-points. The sums over the Fermi surface are at 300 K, without spin–orbit coupling. The plasma frequency is Drude's, unscreened. All electrons are taken to have one mean free path λ, which isn't calculated. Correlations that make electrons heavier are left out.", "These are the figures of the magnetic order that is given, and can change much with that order.", "The remaining notes are on the crystal's structure and ground state.", "Without a U, r²SCAN can turn an insulating oxide or halide with moments into a metal.", "r²SCAN can give a metal moments that are too large, or that the real one lacks, and can choose the wrong order."], "caution": "The crystal's structure or ground state is in some doubt; see the notes after the results.", "values": {"plasma_frequency_eV": 1.23, "rms_fermi_velocity_1e5_m_per_s": 1.74, "resistivity_times_mean_free_path_1e-16_ohm_m2": 58.9, "lowest_plasma_frequency_eV": 1.16, "highest_plasma_frequency_eV": 1.26, "resistivity_times_mean_free_path_along_best_axis_1e-16_ohm_m2": 57.5, "resistivity_times_mean_free_path_along_worst_axis_1e-16_ohm_m2": 61.7, "spin_polarisation_of_current_percent": 100}, "structure": {"cell": {"a": 6.316, "c": 6.012}, "sites": [["Pd", "4a", 0, 0, 0], ["Cr", "4a", 0, 0, 0.4937], ["O", "8b", 0, 0.3005, 0.5061], ["O", "8b", 0, 0.3096, 0.9893]], "relaxed_in": "r²SCAN", "starting_structure": "a calculated one from the Alexandria database"}, "ground_state": {"method": "r²SCAN", "program": "dft", "energy_above_hull_meV_per_atom": 33, "magnetic_order": "ferromagnetic"}, "notes_on_the_results": {"notes": ["The plasma frequency is 1.26 eV in the ab plane and 1.16 along c, with a root mean square of 1.23.", "The resistivity times λ is 57.5 × 10⁻¹⁶ Ω m² in the ab plane and 61.7 along c, with a harmonic mean of 58.9.", "The mean plasma frequency is 1.23 eV for the majority spin and 0.00 eV for the minority spin, which add in squares. In these sums the two spins have 0.19 and 0.00 states per eV and atom. With one relaxation time, the current's spin polarisation is 100%, in favour of the majority spin.", "The remaining notes are on the crystal's structure and ground state.", "Another structure of this formula, one built by analogy with a form of NiCrO₄, in space group Cmcm, lies 11 meV per atom below the crystal."]}, "run_times": {"this_property": ["r²SCAN single point with band energies, 3 runs (12 atoms, 768 k-points, spin-polarised): from 23 s (bands at 75 k-points) to 34 s (bands at 320 k-points) on 16 vCPUs (AMD EPYC), summing to 86 s.", "BoltzTraP2, band interpolation and Boltzmann transport, 2 runs (12 atoms): 3 s (4 bands, 75 irreducible k-points) and 3 s (5 bands, 163 irreducible k-points) on 4 vCPUs (AMD EPYC).", "Together these used 23 vCPU-minutes."]}}